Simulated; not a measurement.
{"formula": "Na2CaPuBr8", "space_group": "P2/m", "property": "orbital make-up of the electronic states", "method": {"name": "r²SCAN+U (U = 1 eV on Pu), with Löwdin's projections of the states", "program": "dft", "known_error": "We haven't tested it with a U on an f shell, and without a U another choice of orbitals often changes a share by 10 to 60% of itself, and typically moves a centre by 0.1 eV, or by 0.3 for an early metal's d and 0.7 for a metal's p."}, "notes": ["The DFT code projects the states on free atoms' orbitals, made orthogonal by Löwdin's method, and our own script averages over energy, so counts and shares are approximate.", "A shell's centre is the mean energy of the middle 80% of its filled states, over all its element's atoms, and its marks are the means around their 10% and 90% points. Its count includes its share of the bonds, so a formally empty shell has one too.", "Energies are from the valence-band top, and states are counted down to −12 eV, or −17 for Pu 6d and Br 4p. A shell may have gaps between its marks, so its centre is a mean and needn't be a level. Weight in a distant band can pull a mark far out, and the centre too.", "The U lowers the filled states of the shell that it acts on and raises the empty ones, so these figures depend on its size.", "In reality the 5f states of Pu are much changed by spin–orbit coupling and by correlation, which are left out, so their figures are only a rough guide.", "The shares of the highest filled and the lowest empty state are means over any states that are degenerate with them. Those within 0.3 eV can differ, since a flatter band nearby can outweigh that state.", "The rest of the states lies in shells that aren't named, such as most elements' outer s, or in no orbital, as between the atoms. Most metals' empty p shells aren't projected on, so their neighbours' counts and shares take in part of that weight.", "The empty d shell of Ca is projected on for the shares, and not for the counts.", "The d shells of Ca and Pu are wide enough to take in part of the neighbours' states, so their weight in the filled states can be too high.", "These states are calculated without spin–orbit coupling, which would split Br 4p.", "The remaining notes are on the crystal's structure and ground state.", "r²SCAN+U can choose the wrong magnetic order, or give one to a crystal that really has none."], "caution": "The crystal's structure or ground state is in some doubt; see the notes after the results.", "values": {"filled_shells": {"Pu 6d": {"electrons_per_atom": 2.2, "centre_eV": null, "lower_mark_eV": null, "upper_mark_eV": -1.8}, "Pu 5f": {"electrons_per_atom": 4.9, "centre_eV": -2.32, "lower_mark_eV": -2.8, "upper_mark_eV": -1.0}, "Br 4p": {"electrons_per_atom": 5.5, "centre_eV": -1.46, "lower_mark_eV": -2.7, "upper_mark_eV": -0.4}}, "shares_within_0.3_eV_of_the_valence_band_top_percent": {"Br 4p": 97, "Ca 3d": 1, "Pu 5f": 1, "the rest": 1}, "shares_within_0.3_eV_of_the_conduction_band_bottom_percent": {"Pu 5f": 81, "Br 4p": 18, "the rest": 1}, "shares_of_the_highest_filled_state_percent": {"Br 4p": 96, "Pu 5f": 3, "the rest": 1}, "shares_of_the_lowest_empty_state_percent": {"Pu 5f": 91, "Br 4p": 8, "the rest": 1}, "other_spins_edge_below_the_valence_band_top_eV": 0.01, "other_spins_edge_above_the_conduction_band_bottom_eV": 1.19, "top_and_bottom_have_opposite_spins": false}, "structure": {"cell": {"a": 6.6, "b": 8.703, "c": 6.983, "beta": 92.86}, "sites": [["Na", "2i", 0, 0.2373, 0], ["Ca", "1g", 0.5, 0, 0.5], ["Pu", "1h", 0.5, 0.5, 0.5], ["Br", "2m", 0.2378, 0, 0.1748], ["Br", "2n", 0.2453, 0.5, 0.1748], ["Br", "4o", 0.2723, 0.2648, 0.6531]], "relaxed_in": "r²SCAN+U (U = 1 eV on Pu)", "starting_structure": "a calculated one from the Alexandria database"}, "ground_state": {"method": "r²SCAN+U", "program": "dft", "energy_above_hull_meV_per_atom": 37, "magnetic_order": "ferromagnetic", "kind_of_order_is_decided_in_this_method": false}, "notes_on_the_results": {"notes": ["Part of Pu 6d lies far down, among the s bands, which pull its lower mark down to −14.0 eV, and can pull its centre too, which comes out at −4.53 eV, so neither is given as a value.", "The remaining notes are on the crystal's structure and ground state.", "The ground state's moments on plutonium are the spins alone, without the orbital moments that spin–orbit coupling brings. The real moments on plutonium, and their order, may be quite different, or they may vanish.", "The magnetic order is undecided, since the lowest states are too close to rank with confidence.", "An order of the f orbitals strains the crystal by up to 0.7% and shifts atoms by up to 0.04 Å, which is averaged out in the structure that is given.", "The electrons with a U may settle in several states, and this is the lowest that a search found in this cell."]}, "run_times": {"this_property": ["r²SCAN+U single point with density of states, 2 runs (12 atoms, 100 k-points, 504-point k-mesh for the density of states, spin-polarised): 74 s to 2.9 min each on 16 vCPUs.", "Of these, the runs added for the analysis of the shells (methods run: r²SCAN+U) used 46 vCPU-minutes.", "Of these, the runs added for the analysis of the band edges (methods run: r²SCAN+U) used 20 vCPU-minutes.", "A calculation may also rest on runs that weren't added for it."]}}